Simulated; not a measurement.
{"formula": "AgFeBrCl3", "space_group": "P1", "property": "effective masses", "method": {"name": "r²SCAN+U+rVV10 without spin–orbit coupling or phonons, as the bare bands' conductivity masses, averaged over each edge's carriers at 300 K", "program": "The DFT code and BoltzTraP2 26.3.1"}, "notes": ["A carrier's mass is the harmonic mean over directions.", "The distance to the next band is the least at one k-point, among the states within 0.1 eV of the edge.", "The moments are held in their order, which a real crystal may have lost at 300 K. Another order, even of nearly the same energy, can halve or double a heavy mass.", "Values are capped at 50 mₑ. A heavier mass is only rough, and the interpolation's noise can make it far too light.", "These masses can depend strongly on the U, and with the same U two codes differed by a quarter in one of our tests. Real carriers in such a crystal may hop as small polarons, which are left out.", "The remaining notes are on the crystal's structure and ground state.", "In our tests on five chlorides and bromides, the gap in r²SCAN with a U was up to 1.5 eV too narrow.", "r²SCAN+U+rVV10 can choose the wrong magnetic order, or give one to a crystal that really has none."], "caution": "Some of these results are doubtful; see the notes after them.", "values": {"electron_mass_mₑ": 10, "electron_masses_by_direction_mₑ": {"at 16° from [011]": 5.7, "at 6° from [01−1]": 9.0, "normal to the bc plane": "over 50"}, "electron_density_of_states_mass_mₑ": 7.9, "effective_density_of_conduction_states_at_300_K_per_cm3": 5.6e+20, "distance_to_the_next_conduction_band_of_its_spin_eV": 0.02, "hole_mass_mₑ": 5.5, "hole_masses_by_direction_mₑ": {"at 3° from [1−10]": 2.9, "at 10° from [111]": 7.6, "at 9° from c": 14}, "hole_density_of_states_mass_mₑ": 6.0, "effective_density_of_valence_states_at_300_K_per_cm3": 3.7e+20, "distance_to_the_next_valence_band_of_its_spin_eV": 0.02}, "structure": {"cell": {"a": 5.576, "b": 5.566, "c": 6.545, "alpha": 113.77, "beta": 113.99, "gamma": 92.06}, "sites": [["Ag", "1a", 0, 0, 0], ["Fe", "1a", 0.7529, 0.2416, 0.5026], ["Br", "1a", 0.1546, 0.5872, 0.7472], ["Cl", "1a", 0.4348, 0.3815, 0.272], ["Cl", "1a", 0.6137, 0.1479, 0.7411], ["Cl", "1a", 0.8494, 0.8779, 0.2747]], "relaxed_in": "r²SCAN+U+rVV10 (U = 2.5 eV on Fe)", "starting_structure": "a calculated one from the Open Quantum Materials Database"}, "ground_state": {"method": "r²SCAN+U+rVV10", "program": "dft", "energy_above_hull_meV_per_atom": 59, "magnetic_order": "antiferromagnetic"}, "notes_on_the_results": {"notes": ["Electrons: 5.68 mₑ at 16° from [011], 8.96 at 6° from [01−1] and 610 normal to the bc plane, with a harmonic mean of 10.4. Their density-of-states mass, with all bands and valleys, is 7.91 mₑ. At the edge's own wavevector, the next band of its spin lies 0.12 eV higher. Among the states within 0.1 eV of the edge, that vertical distance falls to about 0.02 eV.", "The magnetic cell is twice as large as the crystal's primitive cell. That folds the bands, so the next band can be the same one, brought from another wavevector."], "on_the_method": {"known_error": "We have no test on magnets or on bands as narrow as its electrons' and holes', whose masses depend strongly on the functional and the U, and whose real carriers often hop as small polarons."}}, "run_times": {"this_property": ["r²SCAN+U+rVV10 single point with band energies, 5 runs (12 atoms, 144 k-points, spin-polarised): from 20 s (bands at 34 k-points) to 87 s (bands at 98 k-points) on 16 vCPUs, summing to 4.5 min.", "BoltzTraP2, band interpolation and Boltzmann transport (12 atoms, 20 bands, 395 irreducible k-points): 15 s on 4 vCPUs (AMD EPYC).", "Together these used 73 vCPU-minutes."]}}